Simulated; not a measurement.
{"formula": "RbTlMgF4", "space_group": "I4mm", "property": "lattice thermal conductivity", "of": {"temperature_K": 600}, "method": {"name": "the phonons' Boltzmann equation with three-phonon, four-phonon and isotope scattering, and wave-like tunnelling between branches, on forces from r²SCAN", "program": "The DFT code, phono3py 4.13 and FourPhonon 1.3, with our own scripts for the force constants", "known_error": "In our tests near 300 K, some in PBEsol, crystals that were too anharmonic for this method or had imaginary modes came out at 0.3 to 4 times the measured value."}, "notes": ["The crystal is taken as perfectly ordered, and any mixing of its elements on one kind of site, as in a solid solution, would usually lower the conductivity, and greatly if their masses differ widely.", "An element's sites are numbered in the order in which the structure lists them.", "Wavevectors q are in the reciprocal axes of the conventional cell.", "The vibrations are calculated without spin–orbit coupling, which can shift them with such heavy atoms.", "The remaining notes are on the crystal's structure and ground state.", "Without spin–orbit coupling, the gap in r²SCAN of a halide of Tl or Pb is typically about 10% too narrow.", "With spin–orbit coupling a gap in r²SCAN is usually too narrow, so it needn't be nearer the real one than the gap without."], "caution": "Some of these results are doubtful; see the notes after them.", "values": {"conductivity_W_per_m_K": null}, "structure": {"cell": {"a": 4.03, "c": 14.048}, "sites": [["Rb", "2a", 0, 0, 0], ["Tl", "2a", 0, 0, 0.2988], ["Mg", "2a", 0, 0, 0.653], ["F", "2a", 0, 0, 0.5129], ["F", "2a", 0, 0, 0.7947], ["F", "4b", 0, 0.5, 0.1548]], "relaxed_in": "r²SCAN", "starting_structure": "a calculated one from the Alexandria database"}, "ground_state": {"method": "r²SCAN", "program": "dft", "energy_above_hull_meV_per_atom": 13, "magnetic_order": "none"}, "notes_on_the_results": {"notes": ["The conductivity isn't settled, since at 600 K the calculated widths of its phonons are on average 16.5% of their frequencies, counting none as over 100%, and we trust this perturbation theory only up to 8%. Without four-phonon scattering, whose calculated rates are unsure once they are so high, the mean width would be 8.6%. The fitted force constants give no imaginary phonon.", "The solution itself came to 0.91 W/(m K), as a mean over directions. That and the figures below may be far off, and count as no values. In our tests, crystals that were too anharmonic mostly came out at 0.4 to 0.9 times their measured conductivities, but CuI at 4 times. The force constants were fitted to the forces in 148 randomly displaced supercells, with Born charges found by perturbation theory with r²SCAN.", "By direction, the solution came to 1.12 W/(m K) in the plane of a and b, and 0.48 along c.", "The heat capacity is 2.47 MJ/(m³ K). In displacements as large as classical thermal motion's, the cubic forces are 29% of the harmonic ones. The strongest bonds set that figure, which says little of a loosely held atom. Over all the modes, most of which carry little heat, the phonons' widths are on average 16.5% of their frequencies, and would be 8.6% without four-phonon scattering. Four-phonon collisions make 35% of the scattering of those that carry the heat.", "Half of the heat is carried by phonons below 107 cm⁻¹, and nine tenths below 354, in a spectrum that reaches 517. Half is carried by free paths of over 0.88 nm, in modes that hold 5.3% of the heat capacity. Half is carried by phonons that are faster than 1.9 km/s, and half by those that live longer than 0.39 ps. These medians follow whichever modes still carry the heat, so more scattering can raise them. Those figures are of the mean over directions. In the worst one, half of the heat is carried by modes that hold 0.18% of the heat capacity, and the carriers' velocities have a median component that way of 1.3 km/s, and their lifetimes a median of 4.5 ps. In the best, those are 3.5%, 1.6 km/s and 0.35 ps.", "By frequency, in steps of 50 cm⁻¹ from zero, the shares of the heat are 40, 10, 5, 5, 8, 13, 8 and 6%, with 5% above 400. By branch, counted from the lowest at each wavevector, the first 6 carry 14, 11, 16, 3, 4 and 2%, and the other 15 together 50%.", "These are the 8 modes with the largest shares of the heat on this mesh of 2,250 wavevectors, each with its number of equivalent wavevectors, its frequency, speed and lifetime, and their joint share: branch 3 at q = (1/15, 0, 1/5), ×8, 24 cm⁻¹, 3.2 km/s, 10 ps, 4.0%; branch 3 at q = (1/15, 0, 0), ×4, 21 cm⁻¹, 3.6 km/s, 11 ps, 3.5%; branch 3 at q = (0, 0, 1/5), ×2, 16 cm⁻¹, 3.2 km/s, 21 ps, 2.0%; branch 1 at q = (1/15, 1/15, 1/5), ×8, 16 cm⁻¹, 1.9 km/s, 8.9 ps, 1.2%; branch 1 at q = (1/15, 0, 0), ×4, 8 cm⁻¹, 1.5 km/s, 22 ps, 1.1%; branch 1 at q = (2/15, 1/15, 1/5), ×16, 22 cm⁻¹, 1.8 km/s, 5.6 ps, 1.1%; branch 1 at q = (2/15, 1/15, 0), ×8, 19 cm⁻¹, 1.9 km/s, 9.7 ps, 1.1%; branch 3 at q = (1/15, 1/15, 1/5), ×8, 31 cm⁻¹, 3.0 km/s, 3.3 ps, 1.0%. The modes nearest Γ also stand for the longer waves that the mesh misses, so their shares, and those of the lowest frequencies, depend on the mesh. The four-phonon rates are sampled at random, so the lifetime and share of a mode that is scattered mostly that way can be far off.", "It would be 41% higher without four-phonon scattering, the same with one isotope of each element, and 1% lower by relaxation times, which treat every collision as resisting the flow. Tunnelling between modes gives 40% of it, or 0.37 W/(m K), which is left out of the shares of the heat above. Our own correction for the longest sound waves, which phono3py's mesh samples poorly, gives 4% of the conductivity. In grains of 100 nm, whose walls scatter every phonon, it is 0.87 W/(m K), or 96% as much. That includes 0.37 W/(m K) of tunnelling, which was calculated again with the walls' scattering added to the modes' widths. Of the heat in those grains, tunnelling aside, half is carried below 137 cm⁻¹ and nine tenths below 359, and the lowest three branches carry 37%. With tunnelling, the conductivity within such a grain is 1.08 W/(m K) along a, 1.08 along b and 0.45 along c. Tunnelling isn't calculated again for the mean values without four-phonon scattering and with one isotope of each element, but is held at 0.37 W/(m K).", "By the fitted force constants, the lowest optical mode at Γ is 52 cm⁻¹, moving the atoms mostly perpendicular to c, with 47% of its kinetic energy on Tl, 33% on Rb and 17% on F; and the lowest mode of the waves that double the cell, at the zone-boundary point q = (0, 0, 1), is 22 cm⁻¹, moving the atoms mostly perpendicular to c, with 46% of its kinetic energy on Tl, 25% on F (12% on F3) and 22% on Rb. Under 40 cm⁻¹ the fit can be off by tens of cm⁻¹, and can hide a weak instability. A mode can be low because its atoms are heavy, so these shares needn't show which atom is held most loosely.", "At 600 K its phonons are strongly damped. Heat then also shifts their frequencies, which is left out, and can change the value by a third or more.", "A separate calculation of its harmonic spectrum, by frozen waves, found no imaginary mode at its own wavevectors."]}, "run_times": {"this_property": ["Drawing of randomly displaced supercells: 1 s on 4 vCPUs (AMD EPYC).", "r²SCAN single point, 152 runs: from 8 s (21 atoms, 12 k-points) to 33 s (35 atoms, 12 k-points) on 4 vCPUs (Intel Xeon), summing to 41 min.", "r²SCAN DFPT permittivity and Born charges with their ground state (7 atoms, 72 k-points, further k-points of its own for the field's response): 13 s on 4 vCPUs (Intel Xeon).", "phono3py and FourPhonon, phonon Boltzmann transport with three-phonon scattering and randomly sampled four-phonon processes, after a fit of force constants to given forces (7 atoms, 2,250 three-phonon q-points): 4.1 min on 16 vCPUs (Intel Xeon).", "Together these used 3.8 vCPU-hours."]}}